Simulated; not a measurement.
{"formula": "Mg2Rh3O8", "space_group": "C2/m", "property": "orbital make-up of the electronic states", "method": {"name": "r²SCAN, with Löwdin's projections of the states", "program": "our DFT code", "known_error": "In our tests on 61 crystals, our DFT code and VASP agreed within 0.05 eV on a centre and 1 point on a share nine times in ten, but another choice of orbitals often changes a share by 10 to 60% of itself, and typically moves a centre by 0.1 eV, or by 0.3 for an early metal's d and 0.7 for a metal's p."}, "notes": ["Our DFT code projects the states on free atoms' orbitals, made orthogonal by Löwdin's method, and our own script averages over energy, so counts and shares are approximate.", "A shell's centre is the mean energy of the middle 80% of its filled states, over all its element's atoms, and its marks are the means around their 10% and 90% points. Its count includes its share of the bonds, so a formally empty shell has one too.", "What a shell has below the lowest energy that is counted, as in the 2s bands of N, O and F, is left out, so its count can be short.", "Energies are from the Fermi level, and states are counted down to −12 eV. A shell may have gaps between its marks, so its centre is a mean and needn't be a level. Weight in a distant band can pull a mark far out, and the centre too.", "Densities of states are of both spins, and are converged to about 5%, except beside narrow peaks and in dips. Those at the Fermi level are averaged over about 0.1 eV, so beside a steep edge they take in its tail.", "The rest of the states lies in shells that aren't named, such as most elements' outer s, or in no orbital, as between the atoms. Most metals' empty p shells aren't projected on, so their neighbours' counts and shares take in part of that weight.", "The remaining notes are on the crystal's structure and ground state.", "Without a U, r²SCAN can turn an insulating oxide or halide with moments into a metal.", "r²SCAN can give a metal moments that are too large, or that the real one lacks, and can choose the wrong order."], "caution": "The crystal's structure or ground state is in some doubt; see the notes after the results.", "structure": {"cell": {"a": 9.676, "b": 5.94, "c": 5.183, "beta": 100.89}, "sites": [["Mg", "4i", 0.2902, 0, 0.9195], ["Rh", "2a", 0, 0, 0], ["Rh", "4h", 0, 0.2563, 0.5], ["O", "4i", 0.1016, 0, 0.3723], ["O", "4i", 0.3943, 0, 0.6202], ["O", "8j", 0.121, 0.2298, 0.8602]], "relaxed_in": "r²SCAN", "starting_structure": "a calculated one from the Alexandria database"}, "values": {"filled_shells": {"Rh 4d": {"electrons_per_atom": 7.0, "centre_eV": -3.23, "lower_mark_eV": -6.6, "upper_mark_eV": -0.5}, "O 2p": {"electrons_per_atom": 5.0, "centre_eV": -3.94, "lower_mark_eV": -6.4, "upper_mark_eV": -1.2}}, "states_at_the_fermi_level_per_eV_per_atom": 0.36, "mean_states_per_eV_per_atom_in_ranges_from_the_fermi_level": {"−1.5 to 0 eV": 0.71, "−0.3 to 0 eV": 0.38, "0 to 0.3 eV": 0.34, "0 to 1.5 eV": 0.15}, "shares_at_the_fermi_level_percent": {"Rh 4d": 57, "O 2p": 40, "the rest": 3}, "states_at_the_fermi_level_per_eV_per_atom_of_its_element": {"Rh 4d": 0.9, "O 2p": 0.23}}, "ground_state": {"method": "r²SCAN", "program": "our DFT code", "energy_above_hull_meV_per_atom": 106, "magnetic_order": "antiferromagnetic", "kind_of_order_is_decided_in_this_method": false}, "notes_on_the_results": {"notes": ["Within 1.5 eV of the Fermi level the density of states, per eV and atom and averaged over about 0.1 eV, is highest (1.16) at −0.70 eV. It stays above half of that from −1.23 to −0.28 eV. Within 1.5 eV of the Fermi level it is lowest (0.000) at +1.45 eV.", "The remaining notes are on the crystal's structure and ground state.", "Another structure of this formula, one built by analogy in space group P6_3mc, lies 36 meV per atom below the crystal.", "The magnetic order is undecided, since the lowest states are too close to rank with confidence.", "The ground state leaves out spin–orbit coupling, which is strong on Rh, and can change or remove the moments, and with them the order and any gap."]}, "run_times": {"this_property": ["Our DFT code, r²SCAN single point with density of states (26 atoms, 168 k-points, 1,001-point k-mesh for the density of states, spin-polarised): 3.3 min on 16 vCPUs (AMD EPYC)."]}}